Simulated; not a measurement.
{"formula": "SrZrF6", "space_group": "Fm-3m", "property": "effective masses", "method": {"name": "r²SCAN without spin–orbit coupling or phonons, as the bare bands' conductivity masses, averaged over each edge's carriers at 300 K", "program": "The DFT code and BoltzTraP2 26.3.1"}, "notes": ["The distance to the next band is the least at one k-point, among the states within 0.1 eV of the edge.", "The remaining notes are on the crystal's structure and ground state.", "The gap of a halide in r²SCAN is typically 25 to 35% too narrow, by our tests."], "caution": "Some of these results are doubtful; see the notes after them.", "values": {"electron_mass_mₑ": 5.2, "electron_density_of_states_mass_mₑ": 14, "effective_density_of_conduction_states_at_300_K_per_cm3": 1.4e+21, "conduction_bottom_at": "Γ", "distance_to_the_next_conduction_band_eV": 0.0, "hole_mass_mₑ": 8.1, "hole_density_of_states_mass_mₑ": 25, "effective_density_of_valence_states_at_300_K_per_cm3": 3.2e+21, "valence_top_at": "Γ", "distance_to_the_next_valence_band_eV": 0.0}, "structure": {"cell": {"a": 8.864}, "sites": [["Sr", "4a", 0, 0, 0], ["Zr", "4b", 0.5, 0.5, 0.5], ["F", "24e", 0.2726, 0, 0]], "relaxed_in": "r²SCAN", "starting_structure": "a calculated one from the Alexandria database"}, "ground_state": {"method": "r²SCAN", "program": "dft", "energy_above_hull_meV_per_atom": 58, "magnetic_order": "none"}, "notes_on_the_results": {"notes": ["Three bands meet at the conduction bottom, to within 5 meV.", "Three bands meet at the valence top, to within 5 meV.", "The remaining notes are on the crystal's structure and ground state.", "The crystal's relaxation began in space group C2/m with 8 atoms in the primitive cell, and ended within 0.03 Å of the higher symmetry of space group Fm-3m.", "The crystal lies 58 meV per atom above another structure of this formula, one from the Materials Project in space group Cmme."], "on_the_method": {"known_error": "We have no test on bands as narrow as its electrons' and holes', whose masses depend strongly on the functional, and whose real carriers often hop as small polarons."}}, "run_times": {"this_property": ["r²SCAN single point with band energies, 2 runs (8 atoms, 60 k-points): 7 s (bands at 1 k-point) and 15 s (bands at 88 k-points) on 4 vCPUs (Intel Xeon).", "r²SCAN single point with band energies, 4 runs (8 atoms, 60 k-points): from 8 s to 10 s (both of those: bands at 320 k-points) on 16 vCPUs (Intel Xeon), summing to 37 s.", "BoltzTraP2, band interpolation and Boltzmann transport (8 atoms, 13 bands, 614 irreducible k-points): 15 s on 4 vCPUs (AMD EPYC).", "Together these used 12 vCPU-minutes."]}}